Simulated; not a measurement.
{"formula": "TeSe2", "space_group": "P1", "property": "refractive index and optical absorption", "method": {"name": "r²SCAN+rVV10 by independent particles, moved to HSE06's gap, without excitons, local fields, phonons or spin–orbit coupling", "program": "dft", "known_error": "In our tests on 54 crystals with direct gaps over 1.2 eV, it missed the refractive index measured below the gap by 3% on average, while Abbe numbers were about a quarter too high, and absorption near the edge was often only half the measured."}, "notes": ["Local fields would lower the index and the absorption most for light polarised perpendicular to its layers. In our tests on four layered semiconductors, that index less the one within the layers was 0.2 to 0.6 too high, so a large birefringence may be half the real one, and a small one many times too small or of the wrong sign. If p, d or f levels of Te form a band edge, spin–orbit coupling mixes them, which can brighten a weak or forbidden transition, though not one that parity forbids, and can shrink the spread between polarisations.", "The onsets share the error of HSE06's gap. In our tests on 150 semiconductors to which it gave 1 to 4 eV, HSE06 missed the measured gap by 0.3 eV on average, and was up to about 1 eV too narrow in ionic ones.", "Coordinates of k are in the reciprocal axes of the conventional cell.", "The remaining notes are on the crystal's structure and ground state.", "Without spin–orbit coupling, a narrow gap in r²SCAN+rVV10 of a compound of Sb, Te, Hg or Tl can be too wide as well as too narrow."], "caution": "Some of these results are doubtful; see the notes after them.", "structure": {"cell": {"a": 4.127, "b": 5.025, "c": 8.84, "alpha": 91.58, "beta": 91.3, "gamma": 90.01}, "sites": [["Te", "1a", 0, 0, 0], ["Te", "1a", 0.487, 0.6431, 0.12], ["Se", "1a", 0.4693, 0.1086, 0.4154], ["Se", "1a", 0.4838, 0.7891, 0.6095], ["Se", "1a", 0.4673, 0.3348, 0.8845], ["Se", "1a", 0.8313, 0.4504, 0.5115]], "relaxed_in": "r²SCAN+rVV10", "starting_structure": "a calculated one from the Alexandria database"}, "values": {"refractive_index_at_long_wavelengths": 3.48, "electronic_permittivity": 12.1, "refractive_index_at_589_nm": 4.78, "refractive_index_at_589_nm_by_polarisation": {"at 14° from c": 3.59, "at 18° from b": 5.28, "at 14° from a": 5.29}, "birefringence_at_long_wavelengths": 0.954, "birefringence_at_589_nm": 1.699, "abbe_number": null, "onset_of_direct_absorption_at_1_per_μm_eV": 1.82, "onset_above_band_gap_eV": 0.29, "onset_of_direct_absorption_at_10_per_μm_eV": 2.0, "direct_absorption_at_589_nm_per_μm": 22, "efficiency_of_an_ideal_solar_cell_0.5_μm_thick_by_direct_absorption_percent": 21.9}, "ground_state": {"method": "r²SCAN+rVV10", "program": "dft", "energy_above_hull_meV_per_atom": 36, "magnetic_order": "none"}, "notes_on_the_results": {"notes": ["Every transition is moved up by 0.45 eV, which makes the least direct gap 1.74 eV, as in HSE06. The band gap in HSE06 is 1.52 eV, and without phonons nothing is absorbed between the two.", "The transition across r²SCAN+rVV10's least direct gap, at a point near k = (0.26, −0.45, 0.32), is weak: its Kane energy 2|p|²/m is 0.32 eV, as a mean over polarisations. The first transition at that point whose mean Kane energy is 1 eV or more lies 0.84 eV higher.", "Some polarisation reaches 1 per μm at 1.78 eV, and at 1.87 eV all of them do, a spread of 0.09 eV. The first polarisation lies at 47° from b and the last at 41° from c, 85° apart.", "Up to 9 eV, the mean ε₂, smoothed by 0.1 eV, has peaks of 23 at 2.8 eV and 5.1 at 7.6 eV.", "Light of 589 nm lies above the direct gap, so the index there is the real part of a complex one, which we haven't tested and which can change fast with the wavelength. The mean index rises by 0.5417 from 656 to 486 nm, for an Abbe number of 6.9, which doesn't count, since the crystal absorbs at or near those wavelengths.", "Sunlight (AM1.5G) offers 28.2 mA/cm² above the band gap of 1.52 eV, of which a film 500 nm thick on a mirror, with no reflection at its front, absorbs 19.6 by direct transitions. With only the radiative loss of a perfect absorber with that gap, a film's efficiency would be 21.9%.", "Spin–orbit coupling, which is left out, narrows the least direct gap by 0.12 eV, and may move the onsets by as much.", "The remaining notes are on the crystal's structure and ground state.", "The crystal's relaxation moved far from the starting structure.", "The crystal lies 36 meV per atom above another structure of this formula, one from the Materials Project in space group C2, whose strongest bonds, judged by their lengths, form chains."]}, "run_times": {"this_property": ["HSE06 single point with band energies (6 atoms, 96 k-points, bands at 12 k-points): 39 s on 16 vCPUs (AMD EPYC).", "r²SCAN+rVV10 single point with independent-particle optics (6 atoms, 96 k-points, 81 bands, k·p interpolation between the k-points): 58 s on 4 vCPUs (AMD EPYC).", "r²SCAN+rVV10 single point with independent-particle optics (6 atoms, 96 k-points, 1 k-point for the optics, 11 empty bands): 47 s on 4 vCPUs (AMD EPYC).", "Together these used 17 vCPU-minutes."]}}